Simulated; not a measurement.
{"material": "amorphous P₀.₇Al₀.₃O₁.₈₉N₀.₂₁ on GaN", "family": "amorphous insulators on GaN and silicon carbide", "design": {"channel": "GaN", "host": "P", "guest": "Al", "share": 0.3, "nitrogen": 0.1}, "what": "one cell of amorphous P₀.₇Al₀.₃O₁.₈₉N₀.₂₁", "formula": "Al11N7O71P26", "method": "Quenched from the melt with the learned potential PET-MAD, which also gave the vibrations, and relaxed with its cell in r²SCAN (our DFT code). The gap with vibrations is from one snapshot, so its difference from the gap at rest is noisy. A gap is at Γ. It passes over one filled level for every 20 anions, and up to as many empty ones that are spread over fewer than ten atoms. The optical permittivity is from r²SCAN in VASP.", "check_against_measurements": {"summary": "Barriers for holes were compared with 18 photoemission values from three groups, mostly of simple oxides on GaN. A change of insulator within one group's values was 0.63 eV off, against 1.03 eV for predicting no change, but among the metal oxides alone it was hardly better than predicting no change. Barriers for electrons failed the same check (1.6 eV off, no better than no change), and oxynitrides, the interface's own dipole and the other properties are unchecked.", "properties": {"barrier for holes": {"bar": "missed, with an error in a change of 0.63 eV, where 0.5 was allowed and predicting no change gives 1.03", "least_change_taken_as_resolved": "0.65 eV"}}, "failed": {"barrier for electrons": "an error in a change of 1.63 eV, against a bar of 0.50 and 1.60 for predicting no change"}}, "known_limit": "Against 12 measured cases on GaN and SiC, ten of this method's conduction edges were within about 0.8 eV, as often high as low. MgO's was about 3 eV too low, and that of an oxide of Al and Ti 1.5 eV too high. So a change in the barrier for electrons between insulators was no better than predicting none.", "caveats": ["By our own rule, a cell is partly crystallised if its cations' strongest Bragg peak is over half a perfect crystal's. Glassy ones have 0.15 to 0.4 of it, and some lie between.", "The hybrid's gaps of these glasses can miss those of real films by about 2 eV either way. Silica's is 9.9 eV against a measured 8.9 (Afanas'ev and Stesmans, 2000), and MgO's barriers on GaN are 2.3 eV for holes and 0.1 for electrons, against a measured 1.2 and 2.8 (Supardan and colleagues, 2019)."], "quench_ps": 13.8, "partly_crystallised": false, "density_g_cm3": 2.305, "optical_permittivity_zz": 2.245, "gap_ev": {"r2scan": 5.22, "hse06": 6.319, "dielectric_dependent_pbe0": 9.093, "dielectric_dependent_pbe0_with_vibrations": 8.622}, "cations": {"Al": {"anions_around": 4.364, "median_bond_angstrom": 1.782}, "P": {"anions_around": 3.962, "median_bond_angstrom": 1.538}}, "largest_force_left_ev_angstrom": 0.047, "structure_from_learned_potential": {"lattice_angstrom": [[12.022, 0.0, 0.0], [0.0, 12.022, 0.0], [0.0, 0.0, 12.022]], "sites_fractional": [["O", 0.8105, 0.5537, 0.7945], ["Al", 0.3801, 0.9137, 0.8783], ["N", 0.5091, 0.3366, 0.1655], ["O", 0.9943, 0.8896, 0.1545], ["P", 0.5608, 0.2218, 0.2011], ["O", 0.6824, 0.2075, 0.1415], ["O", 0.2003, 0.8117, 0.0716], ["O", 0.6925, 0.7703, 0.8445], ["P", 0.5688, 0.7491, 0.8315], ["O", 0.3028, 0.2141, 0.9236], ["O", 0.6056, 0.7146, 0.1378], ["P", 0.5403, 0.3969, 0.5325], ["O", 0.0179, 0.0742, 0.2395], ["P", 0.0252, 0.7816, 0.8748], ["O", 0.9749, 0.218, 0.3882], ["O", 0.1117, 0.6978, 0.922], ["P", 0.9907, 0.9472, 0.2673], ["P", 0.0513, 0.2073, 0.5015], ["N", 0.1671, 0.1624, 0.4628], ["P", 0.9122, 0.3197, 0.3322], ["O", 0.0746, 0.868, 0.5616], ["O", 0.455, 0.2098, 0.7817], ["O", 0.5373, 0.443, 0.6491], ["O", 0.6507, 0.3386, 0.5067], ["O", 0.2102, 0.4543, 0.9025], ["P", 0.2324, 0.7306, 0.9787], ["O", 0.6839, 0.9763, 0.4101], ["O", 0.0495, 0.3222, 0.5548], ["P", 0.2007, 0.5689, 0.4091], ["O", 0.8785, 0.3637, 0.8387], ["O", 0.9654, 0.7208, 0.4297], ["P", 0.6386, 0.991, 0.5456], ["O", 0.3681, 0.5112, 0.7851], ["O", 0.221, 0.11, 0.2575], ["O", 0.236, 0.3089, 0.3169], ["O", 0.3643, 0.1517, 0.388], ["O", 0.8613, 0.2576, 0.2184], ["Al", 0.7862, 0.6643, 0.8846], ["P", 0.1218, 0.128, 0.1761], ["N", 0.2824, 0.6198, 0.0227], ["O", 0.1372, 0.5212, 0.5066], ["P", 0.5955, 0.6325, 0.0387], ["P", 0.7673, 0.8929, 0.3624], ["O", 0.1754, 0.5761, 0.7269], ["Al", 0.5582, 0.2356, 0.883], ["Al", 0.5205, 0.0247, 0.0541], ["O", 0.7097, 0.8249, 0.2673], ["O", 0.4149, 0.9412, 0.013], ["O", 0.0524, 0.7967, 0.7487], ["O", 0.1628, 0.4494, 0.0989], ["O", 0.4984, 0.1174, 0.1691], ["Al", 0.0911, 0.7953, 0.4346], ["O", 0.2139, 0.3814, 0.7075], ["O", 0.5558, 0.6519, 0.754], ["P", 0.7833, 0.2877, 0.1154], ["Al", 0.137, 0.3875, 0.2326], ["O", 0.9971, 0.3979, 0.2832], ["O", 0.7462, 0.0177, 0.6087], ["O", 0.5814, 0.8895, 0.5788], ["O", 0.9938, 0.1224, 0.5747], ["Al", 0.1007, 0.9164, 0.0585], ["Al", 0.4949, 0.1842, 0.4405], ["O", 0.6216, 0.9278, 0.112], ["P", 0.4856, 0.4058, 0.0611], ["P", 0.8641, 0.4554, 0.7347], ["N", 0.8299, 0.3718, 0.4156], ["N", 0.3289, 0.0281, 0.7984], ["O", 0.1414, 0.0546, 0.0755], ["O", 0.4257, 0.6304, 0.5708], ["O", 0.8613, 0.1592, 0.7959], ["O", 0.4546, 0.3083, 0.5105], ["O", 0.0393, 0.8941, 0.9286], ["O", 0.7042, 0.5976, 0.989], ["P", 0.2492, 0.4947, 0.0212], ["P", 0.247, 0.1909, 0.365], ["N", 0.8773, 0.9482, 0.3287], ["O", 0.9377, 0.9651, 0.6974], ["O", 0.0876, 0.9027, 0.3371], ["O", 0.8096, 0.608, 0.5253], ["O", 0.1672, 0.5226, 0.2985], ["P", 0.6879, 0.8254, 0.1363], ["O", 0.5265, 0.4951, 0.4468], ["Al", 0.8634, 0.1009, 0.6483], ["Al", 0.1021, 0.4438, 0.6259], ["O", 0.9139, 0.73, 0.8896], ["P", 0.8142, 0.2533, 0.8653], ["N", 0.792, 0.4109, 0.6396], ["P", 0.9885, 0.8621, 0.6529], ["O", 0.5808, 0.2203, 0.3259], ["O", 0.1944, 0.6968, 0.4128], ["O", 0.1, 0.248, 0.1564], ["O", 0.7852, 0.7983, 0.0684], ["P", 0.2437, 0.4849, 0.7766], ["O", 0.5278, 0.5332, 0.0832], ["O", 0.895, 0.7757, 0.6194], ["P", 0.4401, 0.6001, 0.448], ["O", 0.5677, 0.0957, 0.5265], ["O", 0.5243, 0.6963, 0.9507], ["O", 0.5288, 0.3683, 0.9499], ["O", 0.2936, 0.7897, 0.8861], ["O", 0.7764, 0.8019, 0.4546], ["O", 0.7584, 0.4051, 0.1012], ["O", 0.6932, 0.2736, 0.8414], ["Al", 0.4652, 0.5619, 0.6916], ["O", 0.3571, 0.425, 0.0517], ["O", 0.472, 0.6823, 0.3661], ["P", 0.8625, 0.7134, 0.5036], ["O", 0.4988, 0.8486, 0.8114], ["O", 0.834, 0.2329, 0.9995], ["O", 0.5694, 0.1171, 0.9572], ["P", 0.7831, 0.3352, 0.5345], ["O", 0.3274, 0.5344, 0.4216], ["O", 0.8039, 0.2152, 0.5663], ["P", 0.356, 0.1453, 0.8368], ["O", 0.984, 0.4809, 0.7058]]}, "structure_after_r2scan": {"lattice_angstrom": [[12.43, 0.153, 0.042], [0.153, 11.739, 0.2], [0.042, 0.2, 11.54]], "sites_fractional": [["O", 0.8343, 0.5679, 0.826], ["Al", 0.3896, 0.918, 0.8765], ["N", 0.5103, 0.3156, 0.1667], ["O", 0.9869, 0.9211, 0.1077], ["P", 0.5679, 0.2044, 0.2167], ["O", 0.6914, 0.1948, 0.1705], ["O", 0.1991, 0.8184, 0.0641], ["O", 0.6978, 0.7738, 0.8558], ["P", 0.5803, 0.7556, 0.8315], ["O", 0.3141, 0.223, 0.9237], ["O", 0.6046, 0.7038, 0.1457], ["P", 0.5498, 0.398, 0.5341], ["O", 0.0273, 0.076, 0.2386], ["P", 0.0316, 0.7806, 0.8694], ["O", 0.9831, 0.2265, 0.3983], ["O", 0.1246, 0.698, 0.9112], ["P", 0.971, 0.9561, 0.2322], ["P", 0.0493, 0.2004, 0.5198], ["N", 0.1621, 0.1505, 0.4816], ["P", 0.9214, 0.3319, 0.3389], ["O", 0.0303, 0.8598, 0.5423], ["O", 0.4634, 0.2171, 0.7768], ["O", 0.5464, 0.4578, 0.647], ["O", 0.6662, 0.3651, 0.5029], ["O", 0.2355, 0.4553, 0.8944], ["P", 0.2382, 0.7353, 0.9722], ["O", 0.6827, 0.9861, 0.3986], ["O", 0.0505, 0.3093, 0.586], ["P", 0.1928, 0.564, 0.4117], ["O", 0.8771, 0.3594, 0.8477], ["O", 0.9477, 0.6775, 0.4346], ["P", 0.6464, 0.9804, 0.5444], ["O", 0.3713, 0.535, 0.7608], ["O", 0.2223, 0.1072, 0.2695], ["O", 0.2257, 0.309, 0.3319], ["O", 0.3567, 0.1559, 0.4095], ["O", 0.8658, 0.2641, 0.2305], ["Al", 0.7961, 0.6787, 0.9249], ["P", 0.131, 0.1298, 0.1789], ["N", 0.2903, 0.6223, 0.0216], ["O", 0.1208, 0.5021, 0.4968], ["P", 0.5908, 0.6215, 0.0423], ["P", 0.7687, 0.912, 0.3404], ["O", 0.1745, 0.5721, 0.7118], ["Al", 0.561, 0.2435, 0.8819], ["Al", 0.5291, 0.0176, 0.0568], ["O", 0.7104, 0.8181, 0.2689], ["O", 0.423, 0.9415, 0.0165], ["O", 0.0318, 0.7739, 0.7347], ["O", 0.1634, 0.4535, 0.0891], ["O", 0.5193, 0.0916, 0.1895], ["Al", 0.0551, 0.7734, 0.4224], ["O", 0.2343, 0.3803, 0.6977], ["O", 0.5684, 0.6643, 0.7449], ["P", 0.7787, 0.2842, 0.1321], ["Al", 0.1387, 0.3909, 0.2308], ["O", 0.0016, 0.4074, 0.2774], ["O", 0.7368, 0.0437, 0.5996], ["O", 0.6329, 0.8612, 0.5798], ["O", 0.9834, 0.1113, 0.5846], ["Al", 0.1094, 0.9319, 0.0329], ["Al", 0.4864, 0.17, 0.4594], ["O", 0.6375, 0.9129, 0.0881], ["P", 0.4812, 0.3988, 0.0668], ["P", 0.8722, 0.47, 0.7522], ["N", 0.8466, 0.3928, 0.4249], ["N", 0.3385, 0.0374, 0.7916], ["O", 0.1579, 0.0619, 0.073], ["O", 0.4459, 0.6494, 0.5432], ["O", 0.853, 0.1497, 0.8112], ["O", 0.4818, 0.294, 0.5387], ["O", 0.0616, 0.9015, 0.8954], ["O", 0.6953, 0.5835, 0.9915], ["P", 0.2575, 0.4956, 0.0198], ["P", 0.2406, 0.1875, 0.3823], ["N", 0.8501, 0.9796, 0.2654], ["O", 0.9054, 0.945, 0.6981], ["O", 0.0361, 0.8726, 0.3092], ["O", 0.7471, 0.6406, 0.4829], ["O", 0.1807, 0.5254, 0.2901], ["P", 0.6893, 0.8056, 0.1348], ["O", 0.5067, 0.4798, 0.4321], ["Al", 0.8551, 0.1029, 0.6571], ["Al", 0.1046, 0.44, 0.6369], ["O", 0.927, 0.7411, 0.9172], ["P", 0.8095, 0.2519, 0.8749], ["N", 0.798, 0.4502, 0.6468], ["P", 0.9565, 0.8436, 0.6456], ["O", 0.5756, 0.2103, 0.3474], ["O", 0.1742, 0.6939, 0.4167], ["O", 0.1088, 0.2532, 0.1568], ["O", 0.7855, 0.7604, 0.0716], ["P", 0.2577, 0.4893, 0.7611], ["O", 0.5209, 0.5265, 0.094], ["O", 0.8707, 0.7494, 0.6199], ["P", 0.4265, 0.5921, 0.4288], ["O", 0.5447, 0.0562, 0.5355], ["O", 0.526, 0.6943, 0.9501], ["O", 0.5189, 0.376, 0.9455], ["O", 0.3018, 0.7968, 0.8781], ["O", 0.8244, 0.841, 0.4389], ["O", 0.7401, 0.401, 0.1143], ["O", 0.694, 0.2814, 0.8463], ["Al", 0.4775, 0.5844, 0.6765], ["O", 0.3561, 0.4202, 0.0697], ["O", 0.4342, 0.6543, 0.3188], ["P", 0.8399, 0.7108, 0.4909], ["O", 0.5117, 0.86, 0.8112], ["O", 0.827, 0.2281, 0.0138], ["O", 0.5725, 0.1246, 0.9663], ["P", 0.7913, 0.3624, 0.5471], ["O", 0.3121, 0.5338, 0.4532], ["O", 0.8116, 0.2416, 0.5929], ["P", 0.3659, 0.1544, 0.8334], ["O", 0.9908, 0.4794, 0.7223]]}, "run_times": ["r²SCAN and HSE06 on the channel's crystal in our DFT code (4 atoms): 11 s on 16 vCPUs (Intel Xeon).", "melt, quench and vibrations of the glass with PET-MAD, 6 runs (115 atoms): 2,395 to 2,851 s each on 4 vCPUs (AMD EPYC).", "r²SCAN relaxation of the glass in our DFT code, 5 runs (115 atoms): 349 to 838 s each on 16 vCPUs (Intel Xeon).", "levels of the glass in our DFT code, once with HSE06 and twice with dielectric-dependent PBE0, 5 runs (115 atoms): 348 to 466 s each on 16 vCPUs (Intel Xeon).", "r²SCAN relaxation of the glass in our DFT code, with no result: 1,314 s on 16 vCPUs (Intel Xeon).", "melt and quench of the insulator on the channel with PET-MAD, 10 runs (297 atoms): 1,341 to 1,916 s each on 16 vCPUs (AMD EPYC).", "r²SCAN relaxation of the stack in our DFT code, 10 runs (387 atoms): 606 to 2,445 s each on 16 vCPUs (Intel Xeon)."]}